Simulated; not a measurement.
{"formula": "Ba2Nd2Fe4O11", "space_group": "Cmmm", "property": "refractive index and optical absorption", "method": {"name": "r²SCAN+U by independent particles, moved to HSE06's gap, without excitons, local fields, phonons or spin–orbit coupling", "program": "our DFT code", "known_error": "We have no test on magnets or with 4f electrons held in the core, and in our tests on 54 other crystals with direct gaps over 1.2 eV, it missed the refractive index measured below the gap by 3% on average."}, "notes": ["In a magnet one shift for all transitions is crude, and those within an ion's own shell, which colour many such crystals, are missing. The 4f electrons of Nd are held in the core, so every transition from or to them is missing, and the real crystal can absorb light below these onsets.", "The onsets share the error of HSE06's gap. In our tests on 44 magnetic insulators of 3d metals, HSE06 missed the measured gap, mostly an edge of absorption, by 0.7 eV on average, and was usually too wide.", "The remaining notes are on the crystal's structure and ground state.", "Nd is calculated as trivalent, with its 4f electrons held in the core, so their moment and levels are left out. Its PAW file is pslibrary's, regenerated with an added f projector that was set by agreement with VASP.", "In our tests on oxides, the gap in r²SCAN with a U missed measured ones by 0.5 eV on average, and was about as often too wide as too narrow.", "r²SCAN+U can choose the wrong magnetic order, or give one to a crystal that really has none."], "values": {"refractive_index_at_long_wavelengths": 2.2, "electronic_permittivity": 4.83, "refractive_index_at_589_nm": 2.28, "refractive_index_at_589_nm_by_polarisation": {"along a": 2.28, "along b": 2.27, "along c": 2.3}, "birefringence_at_long_wavelengths": 0.023, "birefringence_at_589_nm": 0.027, "abbe_number": 18, "onset_of_direct_absorption_at_1_per_μm_eV": 3.64, "onset_above_band_gap_eV": 0.29, "onset_of_direct_absorption_at_10_per_μm_eV": 3.77, "direct_absorption_at_589_nm_per_μm": 0, "efficiency_of_an_ideal_solar_cell_0.5_μm_thick_by_direct_absorption_percent": 0.7}, "structure": {"cell": {"a": 7.988, "b": 15.589, "c": 3.906}, "sites": [["Ba", "4e", 0.25, 0.25, 0], ["Nd", "4g", 0.27, 0, 0], ["Fe", "4j", 0, 0.125, 0.5], ["Fe", "4j", 0, 0.3761, 0.5], ["O", "2c", 0.5, 0, 0.5], ["O", "4i", 0, 0.0922, 0], ["O", "4i", 0, 0.3817, 0], ["O", "4j", 0, 0.2473, 0.5], ["O", "8q", 0.2411, 0.1055, 0.5]], "relaxed_in": "r²SCAN+U (U = 2.5 eV on Fe)", "starting_structure": "a calculated one from the Materials Project"}, "ground_state": {"method": "r²SCAN+U", "program": "our DFT code", "energy_above_hull_meV_per_atom": 2, "magnetic_order_without_4f_moments": "antiferromagnetic"}, "notes_on_the_results": {"notes": ["Every transition is moved up by 1.03 eV, which makes the least direct gap 3.64 eV, as in HSE06. The band gap in HSE06 is 3.35 eV, and without phonons nothing is absorbed between the two.", "The transition across r²SCAN+U's least direct gap is weak: its Kane energy 2|p|²/m is 0.08 eV, as a mean over polarisations (0.00 along a, 0.23 along b and 0.00 along c). The first transition at that point whose mean Kane energy is 1 eV or more lies 1.23 eV higher.", "The polarisations' onsets lie close together: their spread, from where one reaches 1 per μm to where all do, is 0.07 eV.", "Up to 11 eV, the mean ε₂, smoothed by 0.1 eV, has peaks of 6.4 at 5.4 eV and 5.1 at 9.9 eV."]}, "run_times": {"this_property": ["Our DFT code, HSE06 single point with band energies (38 atoms, 16 k-points, bands at 5 k-points, spin-polarised): 8.1 min on 32 vCPUs (AMD EPYC).", "Our DFT code, r²SCAN+U single point with independent-particle optics (38 atoms, 75 k-points, 359 bands, k·p interpolation between the k-points, spin-polarised): 3.5 min on 16 vCPUs (AMD EPYC).", "Our DFT code, r²SCAN+U single point with independent-particle optics (38 atoms, 75 k-points, 1 k-point for the optics, 138 empty bands, spin-polarised): 53 s on 16 vCPUs (AMD EPYC).", "Together these used 5.5 vCPU-hours."]}}